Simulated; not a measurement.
{"formula": "Mg2NiO3", "space_group": "Immm", "property": "surface energy and band edges", "of": {"face": "(0 1 0)", "termination": "Mg2NiO3, with Mg2NiO3 at 2.10 Å beneath it as cut"}, "method": {"name": "r²SCAN+U (U = 2.4 eV on Ni) on a slab, with HSE06 for the band edges that are marked so", "program": "dft", "known_error": "Magnets with a gap are untested, and on ten faces of other crystals ionisation energies were on average 0.8 eV too low in r²SCAN and 0.4 eV off in HSE06, and up to 1.7 and 1.1 too low. No slab in those tests had a U."}, "notes": ["The slab was started in the crystal's magnetic order, and no other was tried at the face.", "The band edges are the crystal's own, and leave out the face's states in the gap.", "The moments are sizes, for each element's outermost atoms, however deep those lie. Each is within a sphere whose radius is about 0.4 of its atom's shortest bond, so a change in that bond at the face changes the value by that alone.", "The cut breaks 15.2 Mg–O (2.10 Å) and 7.6 Ni–O (2.10 Å) bonds per nm², for the two new faces together.", "With a U, the d or f electrons at a face may have several states, and no other was sought.", "The slab is bare and stoichiometric. A learned potential (PET-OMat) chose its cut and starting positions, from which r²SCAN+U relaxed it, with its middle held. A reconstruction may have been missed.", "The remaining notes are on the crystal's structure and ground state.", "In our tests on oxides of divalent Mn or Ni, the gap in r²SCAN with a U was mostly too narrow, by up to 1.8 eV.", "r²SCAN+U can choose the wrong magnetic order, or give one to a crystal that really has none."], "structure": {"cell": {"a": 2.971, "b": 4.194, "c": 8.877}, "sites": [["Mg", "4i", 0, 0, 0.3348], ["Ni", "2a", 0, 0, 0], ["O", "2d", 0.5, 0, 0.5], ["O", "4j", 0.5, 0, 0.1681]], "relaxed_in": "r²SCAN+U (U = 2.4 eV on Ni)", "starting_structure": "a calculated one from the Open Quantum Materials Database", "slab": {"atoms": 96, "thickness_A": 16.8, "surface_cell": {"a": 2.97, "b": 17.75, "gamma": 90.0}}}, "values": {"surface_energy_J_per_m2": 1.12, "ionisation_energy_eV": 5.08, "electron_affinity_eV": 1.07, "ionisation_energy_hse06_eV": 5.67, "electron_affinity_hse06_eV": 0.41, "gap_at_face_eV": 3.04, "filled_surface_states_above_valence_top_eV": 0.21, "empty_surface_states_below_conduction_bottom_eV": 0.75, "tensile_surface_stress_averaged_over_directions_N_per_m": 3.5, "outer_atoms_move_out_from_slab_middle_A": {"O": 0.01, "Mg": -0.03, "Ni": -0.03}, "moment_within_spheres_of_topmost_atoms_μB": {"Ni": 1.67}, "their_moment_within_spheres_in_the_crystal_μB": {"Ni": 1.68}}, "ground_state": {"method": "r²SCAN+U", "program": "dft", "energy_above_hull_meV_per_atom": 3, "magnetic_order": "antiferromagnetic"}, "run_times": {"this_property": ["The learned potential PET-OMat, first guess at the structure, which DFT may not use (12 atoms): 9 s on 4 vCPUs (AMD EPYC).", "The learned potential PET-OMat, screening and relaxations of candidate slabs, 3 runs (at most 96 atoms): from 25 s (1 face) to 2.1 min (14 faces) on 16 vCPUs, summing to 2.9 min.", "r²SCAN+U relaxation in a fixed cell, 6 runs (spin-polarised, cell with vacuum): from 21 s (48 atoms, 12 k-points, 4 steps) to 84 s (96 atoms, 6 k-points, 3 steps) on 16 vCPUs (AMD EPYC), summing to 4.0 min.", "r²SCAN+U single point, 9 runs (spin-polarised, cell with vacuum): from 14 s (48 atoms, 6 k-points) to 80 s (96 atoms, 12 k-points) on 16 vCPUs (AMD EPYC), summing to 4.9 min.", "r²SCAN+U single point, 3 runs (12 atoms, spin-polarised): from 17 s (144 k-points) to 26 s (168 k-points) on 4 vCPUs (AMD EPYC), summing to 66 s.", "r²SCAN+U single point with band energies, 3 runs (spin-polarised, cell with vacuum): from 1.9 min (96 atoms, 12 k-points, bands at 20 k-points) to 2.8 min (96 atoms, 14 k-points, bands at 27 k-points) on 16 vCPUs (AMD EPYC), summing to 6.6 min.", "r²SCAN+U single point with band energies, 2 runs (12 atoms, bands at 1 k-point, spin-polarised): 14 s (54 k-points) and 19 s (100 k-points) on 4 vCPUs (AMD EPYC).", "HSE06 single point with band energies (12 atoms, 54 k-points, bands at 5 k-points, spin-polarised): 19 s on 16 vCPUs (AMD EPYC).", "HSE06 single point, 3 runs (spin-polarised, cell with vacuum): from 28 min (60 atoms, 5 k-points) to 32 min (60 atoms, 4 k-points) on 16 vCPUs (AMD EPYC), summing to 90 min.", "Together these used 29 vCPU-hours.", "These runs were for 3 cuts of its faces together."]}}